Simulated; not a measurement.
{"formula": "BaAg2GeSe2S2", "space_group": "C2", "property": "Pockels effect", "method": {"name": "r²SCAN perturbation theory for χ⁽²⁾, the Raman tensors and the Born charges, and r²SCAN+rVV10 finite displacements for the vibrations at Γ, in a clamped cell at 0 K and at low optical frequency", "program": "The DFT code, with our own scripts for combining those by Veithen, Gonze and Ghosez's formula", "known_error": "In our tests on three crystals whose gaps in r²SCAN are under 1.5 eV, CdSe's r was 0.9 times the measured one, GaAs's 1.4 times, and CuCl's had the wrong sign."}, "notes": ["r is in Voigt's notation, with x along a, y along b and z normal to both. Symmetry gives the entries that aren't listed, and all change sign in the inverted crystal.", "Each largest value is over all polarisations of the light and directions of the field. The field's sense, which isn't given, is the one that makes r positive, and its parts' signs follow that.", "A field E changes the refractive index n by −n³rE/2.", "The electrons' and the ions' parts are given for the six largest entries only.", "The remaining notes are on the crystal's structure and ground state.", "r²SCAN+rVV10 puts Cu's and Ag's filled d levels too high, so such a compound's gap is typically 0.6 to 1.1 eV too narrow, and can close."], "structure": {"cell": {"a": 10.664, "b": 6.895, "c": 7.103, "beta": 130.57}, "sites": [["Ag", "4c", 0.1914, 0, 0.6772], ["Ba", "2a", 0, 0.9782, 0], ["Ge", "2b", 0, 0.5046, 0.5], ["Se", "4c", 0.1553, 0.3035, 0.8532], ["S", "4c", 0.1634, 0.6864, 0.4805]], "relaxed_in": "r²SCAN+rVV10", "starting_structure": "a calculated one from the Open Quantum Materials Database"}, "values": {"largest_r_pm_per_V": 4.36, "largest_n3r_pm_per_V": 74.1, "largest_n3r_over_the_permittivity_along_the_field_pm_per_V": 5.99, "of_the_largest_r": {"light_polarised": "at θ = 36° from z and φ = 79° from x", "field": "at θ = 37° from z and φ = 116° from x", "electrons_part_pm_per_V": 1.33, "ions_part_pm_per_V": 3.02, "clamped_permittivity_along_the_field": 13.2, "vibrations_that_give_most": [{"frequency_cm-1": 72, "part_pm_per_V": 1.34, "kinetic_energy": "44% on Ag, 24% on Ba and 22% on Se"}, {"frequency_cm-1": 57, "part_pm_per_V": 0.89, "kinetic_energy": "76% on Ag and 12% on Se"}, {"frequency_cm-1": 245, "part_pm_per_V": -0.63, "kinetic_energy": "46% on Se, 29% on Ge and 24% on S"}]}, "of_the_largest_n3r_over_the_permittivity": {"light_polarised": "at θ = 23° from z and φ = 97° from x", "field": "at θ = 61° from z and φ = 89° from x", "refractive_index": 2.566, "r_pm_per_V": 4.1, "electrons_part_pm_per_V": 1.33, "ions_part_pm_per_V": 2.77, "clamped_permittivity_along_the_field": 11.6, "vibrations_that_give_most": [{"frequency_cm-1": 57, "part_pm_per_V": 1.86, "kinetic_energy": "76% on Ag and 12% on Se"}, {"frequency_cm-1": 245, "part_pm_per_V": -1.11, "kinetic_energy": "46% on Se, 29% on Ge and 24% on S"}]}, "r_pm_per_V": {"r32": 3.95, "r12": -3.66, "r43": 3.65, "r61": -2.95, "r41": -0.82, "r63": 0.66, "r22": -0.56, "r52": -0.13}, "electrons_parts_pm_per_V": {"r32": 1.33, "r12": -1.51, "r43": 1.23, "r61": -1.3, "r41": -0.2, "r63": -0.07}, "ions_parts_pm_per_V": {"r32": 2.62, "r12": -2.15, "r43": 2.42, "r61": -1.66, "r41": -0.62, "r63": 0.73}, "refractive_indices_for_light_polarised": {"at θ = 60° from z and φ = 0° from x": 2.428, "at θ = 30° from z and φ = 180° from x": 2.586, "along b": 2.659}}, "ground_state": {"method": "r²SCAN+rVV10", "program": "dft", "energy_above_hull_meV_per_atom": 4, "magnetic_order": "none"}, "notes_on_the_results": {"notes": ["The electrons' response keeps r²SCAN's own gap, which is about 0.8 eV on its k-mesh, though a mesh can miss the band edges. The cell is clamped, as above its acoustic resonances, so the part that a piezoelectric strain adds is left out.", "The product n³r is largest for about the same light and field as r."]}, "run_times": {"this_property": ["r²SCAN DFPT Raman tensors and χ⁽²⁾ with their ground state (8 atoms, 4×4×4 k-mesh, 648-point k-mesh for the density and further k-points of its own for the field's response): 11 min on 16 vCPUs (AMD EPYC).", "r²SCAN+rVV10 finite-difference Γ-point phonons with their ground state (8 atoms, 192 k-points): 2.3 min on 16 vCPUs (AMD EPYC).", "r²SCAN DFPT permittivity and Born charges with their ground state (8 atoms, 192 k-points, further k-points of its own for the field's response): 54 s on 16 vCPUs (AMD EPYC).", "Together these used 3.9 vCPU-hours."]}}